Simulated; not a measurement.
{"formula": "Cu2Au2Ga", "space_group": "Cmc2_1", "property": "plasma frequency and Fermi velocity", "method": {"name": "r²SCAN", "program": "The DFT code and BoltzTraP2 26.3.1", "known_error": "In our tests on 28 metals, its plasma frequencies missed the measured ones by 13% in the median and were mostly too high, most of all in the magnets Fe and FeSn, at 1.7 and 2.6 times the measured."}, "notes": ["BoltzTraP2 interpolated the bands from 602 irreducible k-points. The sums over the Fermi surface are at 300 K, without spin–orbit coupling. The plasma frequency is Drude's, unscreened. All electrons are taken to have one mean free path λ, which isn't calculated. Correlations that make electrons heavier are left out."], "caution": "The crystal's structure or ground state is in some doubt; see the notes after the results.", "structure": {"cell": {"a": 3.881, "b": 14.207, "c": 5.396}, "sites": [["Cu", "4a", 0, 0.1101, 0], ["Cu", "4a", 0, 0.324, 0.2584], ["Au", "4a", 0, 0.2938, 0.7514], ["Au", "4a", 0, 0.493, 0.7579], ["Ga", "4a", 0, 0.109, 0.509]], "relaxed_in": "r²SCAN", "starting_structure": "a calculated one from the Alexandria database"}, "values": {"plasma_frequency_eV": 5.93, "rms_fermi_velocity_1e5_m_per_s": 8.43, "resistivity_times_mean_free_path_1e-16_ohm_m2": 12.3, "lowest_plasma_frequency_eV": 4.72, "highest_plasma_frequency_eV": 6.46, "resistivity_times_mean_free_path_along_best_axis_1e-16_ohm_m2": 10.1, "resistivity_times_mean_free_path_along_worst_axis_1e-16_ohm_m2": 19.0}, "ground_state": {"method": "r²SCAN", "program": "dft", "energy_above_hull_meV_per_atom": 65, "magnetic_order": "none"}, "notes_on_the_results": {"notes": ["The plasma frequency is 6.46 eV along c, 6.44 along a and 4.72 along b, with a root mean square of 5.93. On their own k-mesh, these sums have 0.28 states per eV and atom at the Fermi level.", "The resistivity times λ is 10.1 × 10⁻¹⁶ Ω m² along c, 10.8 along a and 19.0 along b, with a harmonic mean of 12.3.", "The remaining notes are on the crystal's structure and ground state.", "Another structure of this formula, one from Alexandria in space group C2/c, lies 43 meV per atom below the crystal."]}, "run_times": {"this_property": ["r²SCAN single point with band energies, 5 runs (10 atoms, 320 k-points): from 32 s (bands at 99 k-points) to 52 s (bands at 602 k-points) on 16 vCPUs (Intel Xeon), summing to 3.7 min.", "BoltzTraP2, band interpolation and Boltzmann transport, 3 runs (10 atoms, 6 bands): from 13 s (268 irreducible k-points) to 19 s (602 irreducible k-points) on 4 vCPUs (AMD EPYC), summing to 47 s.", "Together these used 62 vCPU-minutes."]}}